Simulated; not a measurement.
{"formula": "La3O3S", "space_group": "R-3", "property": "refractive index and optical absorption", "method": {"name": "r²SCAN by independent particles, moved to HSE06's gap, without excitons, local fields, phonons or spin–orbit coupling", "program": "dft", "known_error": "In our tests on 54 crystals with direct gaps over 1.2 eV, it missed the refractive index measured below the gap by 3% on average, while Abbe numbers were about a quarter too high, and absorption near the edge was often only half the measured."}, "notes": ["r²SCAN misplaces the f levels of La, so the transitions from or to them are unreliable.", "Coordinates of k are in the reciprocal axes of the conventional cell."], "caution": "The crystal's structure or ground state is in some doubt; see the notes after the results.", "structure": {"cell": {"a": 7.016, "c": 20.788}, "sites": [["La", "18f", 0.0003, 0.3334, 0.26], ["O", "18f", 0.0007, 0.6684, 0.6235], ["S", "6c", 0, 0, 0.1667]], "relaxed_in": "r²SCAN", "starting_structure": "a calculated one from the Alexandria database"}, "values": {"refractive_index_at_long_wavelengths": 2.58, "electronic_permittivity": 6.64, "refractive_index_at_589_nm": 2.11, "refractive_index_at_589_nm_by_polarisation": {"across c": 1.99, "along c": 2.34}, "birefringence_at_long_wavelengths": 0.069, "birefringence_at_589_nm": 0.354, "abbe_number": null, "onset_of_direct_absorption_at_1_per_μm_eV": 1.07, "onset_above_band_gap_eV": 0.19, "onset_of_direct_absorption_at_10_per_μm_eV": 1.18, "direct_absorption_at_589_nm_per_μm": 15, "efficiency_of_an_ideal_solar_cell_0.5_μm_thick_by_direct_absorption_percent": 24.7}, "ground_state": {"method": "r²SCAN", "program": "dft", "energy_above_hull_meV_per_atom": 20, "magnetic_order": "none"}, "notes_on_the_results": {"notes": ["Every transition is moved up by 0.51 eV, which makes the least direct gap 1.05 eV, as in HSE06. The band gap in HSE06 is 0.89 eV, and without phonons nothing is absorbed between the two.", "The transition across r²SCAN's least direct gap, at the zone-boundary point k = (0, 0, 1.5), is weak: its Kane energy 2|p|²/m is 0.08 eV, as a mean over polarisations (0.00 across c and 0.25 along c). No transition at that point up to 3.0 eV higher has a mean Kane energy of 1 eV.", "The polarisations' onsets lie close together: their spread, from where one reaches 1 per μm to where all do, is 0.06 eV.", "Up to 8 eV, the mean ε₂, smoothed, has 5 peaks, of which the lowest in energy and the most prominent are 4.7 at 1.3 eV, 3.9 at 2.0 eV, 1.3 at 3.5 eV and 6.1 at 6.2 eV.", "Light of 589 nm lies above the direct gap, so the index there is the real part of a complex one, which we haven't tested and which can change fast with the wavelength. The mean index doesn't rise from 656 nm to 486, where it is 2.54 and 1.86, so it has no Abbe number.", "Sunlight (AM1.5G) offers 52.1 mA/cm² above the band gap of 0.89 eV, of which a film 500 nm thick on a mirror, with no reflection at its front, absorbs 44.8 by direct transitions. With only the radiative loss of a perfect absorber with that gap, a film's efficiency would be 24.7%.", "The onsets share the error of HSE06's gap. In our tests on 27 semiconductors to which it gave under 1 eV, HSE06 missed the measured gap by 0.2 eV on average.", "The remaining notes are on the crystal's structure and ground state.", "In r²SCAN, a gap as narrow as this crystal's is often half the real one, or less."]}, "run_times": {"this_property": ["HSE06 single point with band energies (14 atoms, 4×4×4 k-mesh, bands at 2 k-points): 36 s on 16 vCPUs (AMD EPYC).", "r²SCAN single point with independent-particle optics, 2 runs (14 atoms, 100 k-points): 23 s (1 k-point for the optics, 93 empty bands) and 11 min (129 empty bands) on 4 vCPUs (AMD EPYC).", "Together these used 57 vCPU-minutes."]}}